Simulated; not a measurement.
{"formula": "Li2FeV(P2O7)2", "space_group": "P1", "property": "relaxed structure and formation energy", "method": {"name": "r²SCAN+U (U = 2.5 eV on Fe and 1 eV on V)", "program": "dft", "known_error": "On oxides and halides with a U in our tests, it missed measured formation enthalpies by 0.03 eV per atom and volumes by 1% on average. Its competing phases and elements may have used any of our builds. Put on one zero, their energies agreed within 0.13 meV per atom in nine of ten, but about one magnetic run in fifty ended in another state."}, "notes": ["A learned potential took the relaxation's first steps, and DFT finished it. No distortion of lower symmetry was looked for, except any that an order of spins or orbitals brings, so the crystal may be unstable against one.", "The hull is built from a list of measured and predicted phases of these elements, in the same method. Most of those were relaxed by a learned potential and then loosely by DFT, which in a few left the potential's cell as it was.", "The energies of the metals with a U, and of O₂, F₂ and Cl₂, each have a shift that is fitted to measured formation enthalpies.", "A label such as Li1 counts that element's sites, in the structure's order.", "The formation energy is relative to bcc Li, Fe's fitted energy, V's fitted energy, black P (measured enthalpies usually start from red P or else from white P, which lies higher) and O₂'s fitted energy.", "In our tests on oxides, the gap in r²SCAN with a U missed measured ones by 0.5 eV on average, and was about as often too wide as too narrow.", "r²SCAN+U can choose the wrong magnetic order, or give one to a crystal that really has none."], "caution": "Some of these results are doubtful; see the notes after them.", "values": {"formation_energy_eV_per_atom": -2.487, "energy_above_hull_meV_per_atom": 0, "band_gap_eV": 1.39, "gap_is_direct": true, "least_direct_gap_eV": 1.39, "density_g_per_cm3": 3.0, "volume_Å3_per_atom": 11.77, "magnetic_order": "ferrimagnetic", "kind_of_order_is_decided_in_this_method": false, "net_moment_μB_per_formula_unit": 3.0, "dimensions_of_bonding": 3, "is_polar": true, "nearest_neighbours_Å": {"P–O": 1.51, "Li–O": 1.94, "Fe–O": 1.95, "V–O": 1.96}, "neighbours": {"Li1 and Li2": "4 O at 1.94 to 2.06 Å [LiO₄, with angles of 83 to 173°]", "Fe": "6 O at 1.95 to 2.07 Å [FeO₆ octahedron, angles 80 to 101°]", "V": "6 O at 1.96 to 2.06 Å [VO₆ octahedron, angles 81 to 100°]", "P1, P2, P3 and P4": "4 O at 1.51 to 1.62 Å", "O1, O5, O12 and O13": "1 P at 1.51 to 1.52 Å, 1 Li at 1.96 to 2.03 Å and 1 V at 2.02 to 2.06 Å", "O2 and O8": "1 P at 1.51 to 1.52 Å and 1 V at 1.96 Å (P–O–V 130 to 141°)", "O3 and O10": "1 P at 1.51 to 1.52 Å and 1 Fe at 1.95 to 1.96 Å (P–O–Fe 132 to 140°)", "O4, O6, O7 and O14": "1 P at 1.52 Å, 1 Fe at 2.00 to 2.07 Å and 1 Li at 1.94 to 2.06 Å", "O9 and O11": "2 P at 1.60 to 1.62 Å (128 to 129° apart)"}, "shortest_distances_of_other_pairs_Å": {"Li–V": 2.95, "Li–Fe": 2.96}, "lowest_mixture_of_other_formulas": [{"formula": "LiFeP2O7", "space_group": "P2_1", "share_of_atoms": 0.5, "formation_energy_eV_per_atom": -2.387, "structure_is_from": "the Materials Project"}, {"formula": "LiVP2O7", "space_group": "P2_1", "share_of_atoms": 0.5, "formation_energy_eV_per_atom": -2.587, "structure_is_from": "the Materials Project"}], "energy_above_that_mixture_meV_per_atom": 0}, "structure": {"cell": {"a": 4.828, "b": 6.983, "c": 8.13, "alpha": 89.52, "beta": 89.78, "gamma": 70.92}, "sites": [["Li", "1a", 0, 0, 0], ["Li", "1a", 0.35, 0.6641, 0.5005], ["Fe", "1a", 0.3926, 0.5977, 0.1403], ["V", "1a", 0.9603, 0.0594, 0.6397], ["P", "1a", 0.3881, 0.2467, 0.4244], ["P", "1a", 0.5777, 0.8072, 0.8207], ["P", "1a", 0.773, 0.8549, 0.3187], ["P", "1a", 0.9683, 0.4143, 0.9258], ["O", "1a", 0.0414, 0.2129, 0.8394], ["O", "1a", 0.1226, 0.1858, 0.4639], ["O", "1a", 0.2367, 0.4716, 0.9643], ["O", "1a", 0.309, 0.4511, 0.3375], ["O", "1a", 0.363, 0.8503, 0.6777], ["O", "1a", 0.4227, 0.8216, 0.9855], ["O", "1a", 0.5666, 0.7312, 0.32], ["O", "1a", 0.5733, 0.2452, 0.576], ["O", "1a", 0.5798, 0.0888, 0.2916], ["O", "1a", 0.7823, 0.4195, 0.0784], ["O", "1a", 0.7752, 0.5766, 0.7934], ["O", "1a", 0.7811, 0.934, 0.8182], ["O", "1a", 0.9294, 0.8401, 0.4826], ["O", "1a", 0.9837, 0.8118, 0.174]], "relaxed_in": "r²SCAN+U (U = 2.5 eV on Fe and 1 eV on V)", "before_relaxation": {"source": "a calculated one from the Materials Project", "space_group": "P1", "cell": {"a": 4.897, "b": 7.041, "c": 8.261, "alpha": 89.64, "beta": 89.76, "gamma": 71.33}, "sites": [["Li", "1a", 0, 0, 0], ["Li", "1a", 0.3566, 0.6588, 0.5], ["Fe", "1a", 0.3928, 0.5971, 0.1389], ["V", "1a", 0.9627, 0.0591, 0.6385], ["P", "1a", 0.3943, 0.2439, 0.4221], ["P", "1a", 0.5764, 0.8068, 0.8205], ["P", "1a", 0.7785, 0.8519, 0.3192], ["P", "1a", 0.9626, 0.4156, 0.9244], ["O", "1a", 0.039, 0.2149, 0.8369], ["O", "1a", 0.1301, 0.1833, 0.463], ["O", "1a", 0.2272, 0.474, 0.9661], ["O", "1a", 0.3147, 0.446, 0.3333], ["O", "1a", 0.363, 0.8469, 0.6792], ["O", "1a", 0.4245, 0.82, 0.9849], ["O", "1a", 0.5767, 0.7249, 0.3181], ["O", "1a", 0.5784, 0.2474, 0.5711], ["O", "1a", 0.584, 0.0839, 0.2914], ["O", "1a", 0.7737, 0.4165, 0.0732], ["O", "1a", 0.7738, 0.5771, 0.7926], ["O", "1a", 0.777, 0.9354, 0.8173], ["O", "1a", 0.9316, 0.8382, 0.4828], ["O", "1a", 0.9911, 0.8118, 0.177]]}}, "notes_on_the_results": {"notes": ["Through its 4 O, each Li shares edges with 1 Fe and 1 V, and corners with 4 P. Through its 6 O, Fe shares edges with 2 Li, and corners with 6 P. Through its 6 O, V shares edges with 2 Li, and corners with 6 P. Through its 4 O, each P shares corners with 1 to 3 Li, 1 to 2 Fe, 1 to 2 V and 1 P (P–O–P 128 to 129°).", "Another structure of this formula, one from the Materials Project in space group P2_1, is level with the crystal, and has nearly the same volume.", "The magnetic order is undecided, since the lowest states are too close to rank with confidence.", "Occupations of the d shells' natural orbitals, out of 1 for each spin, with U = 2.5 eV on Fe and 1 eV on V: Fe, majority 1.00 × 2, 0.99 × 3 and minority 0.23, 0.21, 0.10, 0.08, 0.06; V, majority 0.99 × 2, 0.24, 0.19, 0.13 and minority 0.20, 0.18, 0.10, 0.07, 0.06.", "The electrons with a U may settle in several states, and this is the lowest that a search found in this cell.", "The band gap is direct, at the zone-boundary point k = (0.5, 0.5, 0.5). Both edges of the gap belong to the minority spin. The conduction bands are as low at a point near k = (0.5, 0.39, −0.23), to within 0.01 eV. Here k is in the reciprocal axes of the conventional cell."]}, "run_times": {"relaxation_and_ground_state": ["The learned potential PET-OMat, first guess at the structure, which DFT may not use (22 atoms): 10 s on 4 vCPUs (AMD EPYC).", "r²SCAN+U single point, 28 runs: from 11 s (22 atoms, 32 k-points, spin-polarised, light settings) to 2.1 min (44 atoms, 96 k-points, spin-polarised) on 16 vCPUs, summing to 16 min.", "r²SCAN+U single point, 5 runs (22 atoms, 24 k-points, light settings): from 15 s to 24 s (spin-polarised) on 4 vCPUs (AMD EPYC), summing to 1.7 min.", "r²SCAN+U search for the lowest filling of the orbitals, 2 runs (22 atoms, 12 k-points, spin-polarised, light settings): 25 s to 1.8 min each on 4 vCPUs (AMD EPYC).", "r²SCAN+U relaxation, 3 runs (22 atoms): from 22 s (48 k-points, 9 steps) to 47 s (48 k-points, spin-polarised, 7 steps) on 16 vCPUs (AMD EPYC), summing to 97 s.", "r²SCAN+U single point with band energies, 3 runs (22 atoms, 160 k-points, spin-polarised): from 44 s (bands at 15 k-points) to 56 s (bands at 143 k-points) on 16 vCPUs (AMD EPYC), summing to 2.4 min.", "Together these used 5.6 vCPU-hours."]}}